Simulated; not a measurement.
{"formula": "ScZrPd", "space_group": "P4mm", "property": "magnetic ground state among collinear orders", "method": {"name": "r²SCAN", "program": "dft", "known_error": "On metals with no moment on V to Ni or in an f shell in our tests, it told rightly whether a magnet has a net moment or is an antiferromagnet in 4 of 7, gave moments to 7 of 18 that have no magnetic order, and made weak magnets' moments several times too large. Its competing phases and elements may have used any of our builds. Put on one zero, their energies agreed within 0.13 meV per atom in nine of ten, but about one magnetic run in fifty ended in another state."}, "notes": ["The moments are spins alone, and a site's is that within a sphere whose radius is about 0.4 of its atom's shortest bond.", "A label such as Sc1 counts that element's sites, in the structure's order.", "The polarisation is averaged over about 0.1 eV."], "caution": "Some of these results are doubtful; see the notes after them.", "values": {"magnetic_order": "ferromagnetic", "kind_of_order_is_decided_in_this_method": false, "net_moment_μB_per_formula_unit": 0.4, "magnetisation_T": 0.078, "site_moments_μB": {"Sc1": 0.23, "Zr2": 0.22}, "spin_polarisation_at_fermi_level_percent": 14, "list_of_orders": [{"order": "parallel spins", "energy_meV_per_magnetic_atom": 0}, {"order": "spins opposed in all of the Sc1–Zr2 pairs at 9.16 Å", "energy_meV_per_magnetic_atom": 2.6}, {"order": "no moments", "energy_meV_per_magnetic_atom": 15.4}]}, "structure": {"cell": {"a": 3.27, "c": 11.189}, "sites": [["Sc", "1a", 0, 0, 0], ["Sc", "1a", 0, 0, 0.2959], ["Zr", "1a", 0, 0, 0.6026], ["Zr", "1b", 0.5, 0.5, 0.7923], ["Pd", "1b", 0.5, 0.5, 0.1488], ["Pd", "1b", 0.5, 0.5, 0.4437]], "relaxed_in": "r²SCAN", "starting_structure": "a calculated one from the Alexandria database"}, "ground_state": {"method": "r²SCAN", "program": "dft", "energy_above_hull_meV_per_atom": 52}, "notes_on_the_results": {"notes": ["By their coarse meshes of k-points, the list's energies can be several meV off.", "The magnetic order is undecided, since the lowest states are too close to rank with confidence. One of them has opposed spins and no net moment, and the values are for another. DFT often gives a metal weak moments that the real one lacks, so this one's may not be real.", "This is the lowest state found from eight collinear starts. The list's distances and energies, per magnetic atom, are from rougher runs with fewer k-points, on the structure relaxed from parallel spins. With the full k-points, and relaxed only where that promised a gain, the best other state lies 1.9 meV per magnetic atom higher. The atoms that count as magnetic here are half of the Sc and half of the Zr."]}}